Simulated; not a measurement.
{"property": "binding energies and charge levels of a defect pair", "host": "crystalline InGaZnO₄, with Ga and Zn ordered in rows", "formula": "InGaZnO4", "space_group": "P2/m", "defect": "Hf on a site of In next to W on a site of In", "symbol": "Hf_In–W_In", "method": "The defects' values and the gaps are calculated by DFT, and not measured. The main ones are the hybrid HSE06's, with PBE0's and r²SCAN's beside them where those were obtained. The program is the DFT code, a plane-wave PAW code, at 420 eV, with one mean-value k-point in each supercell. In every functional the cell is held at r²SCAN's lattice, and the host's sites and the distances between them are r²SCAN's. At each charge r²SCAN relaxed many starts in the small cell (sites, bonds made or broken, spins and random moves), and the best of those in the main cell. HSE06 then relaxed the best few at the charges that might be stable, with further starts where a carrier might settle on one atom. PBE0, whose gap is wider, relaxed HSE06's lowest states again. Charged cells have Kumagai and Oba's correction (Phys. Rev. B 89, 195205), by our own code, with the static permittivity. Band edges are the perfect crystal's in the same functional, a hybrid's from a coarse mesh plus r²SCAN's change to a fine one, and they aren't shifted to the measured gap. As a check of the size, r²SCAN's lowest structures were relaxed again in the large cell. There is no spin–orbit coupling, dispersion term or vibrational energy. Each run's spin is collinear and fixed. Open shells with no net spin were tried only on dangling bonds in a covalent crystal, or where some moments had turned over by themselves. Holes on separate anions were mostly tried only with parallel spins, so their net spin is undecided.", "known_error": "Against 60 measured levels of pairs, most of them in Si and none a deep one in an oxide, this method's HSE06 missed by 0.09 eV on average and by at most 0.42, so close levels or spins may be in the wrong order, and 14 of the 60 came out metastable or at or beyond a band's edge. Against 18 measured binding energies HSE06 missed by 0.21 eV on average and by at most 0.74, nearly always binding too strongly. Other functionals' values weren't checked against measurements. Levels in wide-gap oxides and nitrides are probably less sure, since they move with the share of exact exchange. The large cell moved about 95% of r²SCAN's levels and bindings by 0.09 eV or less, though it tends to move a layered host's further. Searching 61 defects again, with three times the random moves, found a lower state in HSE06 for 5 of them, by 0.2 to 0.5 eV, and at 7 of 183 stable charges.", "definitions": "The two parts are nearest neighbours of their kinds of site, and an interstitial lies beside its partner or on an atom beside it. A binding energy is the separate parts' energy less the pair's, so it's positive where they attract. At a fixed charge the parts share it in the cheapest way that their counted states allow, which may leave a hole (h⁺) or an electron (e⁻) to the crystal. At a given Fermi level each has its own stable charge, and electrons come and go at that level. A neutral defect is the lowest of its neutral state and its charged ones with their carriers given to the crystal, at the band's edge or self-trapped. Each charge has the lowest sites, shape and spin that were found for it, so a level may join states on unlike sites. Levels are thermodynamic. Stable charges, structures and unlabelled values are HSE06's. A level at or just beyond an edge is of a localised state, and may lie inside the real gap, above all where HSE06's is too narrow. Another functional's values are for the same charges, from its own valence band, and may lie outside its own gap. They're left out where no such state was obtained in it, or its lowest isn't counted. A state isn't counted if a carrier has over 30% of its weight spread on the far half of the atoms, so shallow, hydrogen-like levels are missing, and such a donor or acceptor shows as charged across the gap. Nor is one in which the host breaks down at an extreme charge, by joining its anions with more holes than the parts bring or by further atoms leaving their sites, though most that have a milder charge's shape do count, as do most pairs with v_O at +2. Such states weren't searched in full. A state's energy is its cell's less the perfect cell's, with its electrons exchanged at the valence band's top and no reservoir for its atoms. Its nearest atoms are in Å from its middle. An atom's moment is the spin in its share of the cell, which can be a neighbour's dangling bond's. A small v is a vacancy.", "notes_with_values_in_HSE06_unless_they_name_another_method": ["Some of these results are doubtful; see the notes after them."], "band_gap_eV": {"HSE06": 2.98, "PBE0": 3.68, "r2SCAN": 1.78}, "binding_energies": {"at_fixed_charge": [{"reaction": "Hf_In(+1) + W_In(+3) → Hf_In–W_In(+4)", "binding_eV": {"HSE06": -0.53, "PBE0": -0.53, "r2SCAN": -0.53, "r2SCAN_in_the_large_cell": -0.53}}, {"reaction": "Hf_In(+1) + W_In(+2) → Hf_In–W_In(+3)", "binding_eV": {"HSE06": -0.37, "PBE0": -0.36, "r2SCAN": -0.37, "r2SCAN_in_the_large_cell": -0.4}}, {"reaction": "Hf_In(+1) + W_In(+1) → Hf_In–W_In(+2)", "binding_eV": {"HSE06": -0.15, "PBE0": -0.15, "r2SCAN": -0.11, "r2SCAN_in_the_large_cell": -0.18}}], "by_fermi_level_in_HSE06": [{"fermi_level": "the valence band's top", "reaction": "Hf_In(+1) + W_In(+3) → Hf_In–W_In(+4)", "binding_eV": {"HSE06": -0.53}}, {"fermi_level": "mid-gap", "reaction": "Hf_In(+1) + W_In(+3) → Hf_In–W_In(+4)", "binding_eV": {"HSE06": -0.53}}, {"fermi_level": "the conduction band's bottom", "reaction": "Hf_In(+1) + W_In(+1) → Hf_In–W_In(+2)", "binding_eV": {"HSE06": -0.15}}], "between_neutral_defects_in_HSE06": {"binding_eV": {"HSE06": -0.15}, "with_their_carriers_in_the_crystal": ["Hf_In–W_In(+2)", "Hf_In(+1)", "W_In(+1)"]}}, "stable_charges_in_HSE06": [4, 3, 2], "charge_transition_levels": [{"transition": "(+4/+3)", "above_valence_band_eV": {"HSE06": 1.87, "PBE0": 2.25, "r2SCAN": 1.07, "r2SCAN_in_the_large_cell": 1.01}, "below_conduction_band_in_HSE06_eV": 1.11}, {"transition": "(+3/+2)", "above_valence_band_eV": {"HSE06": 2.38, "PBE0": 2.76, "r2SCAN": 1.52, "r2SCAN_in_the_large_cell": 1.57}, "below_conduction_band_in_HSE06_eV": 0.6}], "parts_alone": {"Hf_In": {"stable_charges_in_HSE06": [1], "charge_transition_levels": []}, "W_In": {"stable_charges_in_HSE06": [3, 2, 1], "charge_transition_levels": [{"transition": "(+3/+2)", "above_valence_band_eV": {"HSE06": 2.03, "PBE0": 2.41, "r2SCAN": 1.22, "r2SCAN_in_the_large_cell": 1.14}, "below_conduction_band_in_HSE06_eV": 0.95}, {"transition": "(+2/+1)", "above_valence_band_eV": {"HSE06": 2.59, "PBE0": 2.97, "r2SCAN": 1.79, "r2SCAN_in_the_large_cell": 1.79}, "below_conduction_band_in_HSE06_eV": 0.39}]}}, "states": [{"method": "HSE06", "charge": 4, "stable_for_fermi_levels_eV": [0.0, 1.87], "net_spin_μB": 0, "structure": "One Hf lies 0.41 Å from a 6-fold site of In, with 7 O at 2.04 to 2.29 Å. One W lies on a 6-fold site of In, with 6 O at 1.83 to 2.05 Å. Those two atoms are 3.36 Å apart. Of the host's other atoms, these have drawn together: In–O from 3.38 to 2.36 Å and In–O from 3.38 to 2.49 Å.", "energy_eV": {"HSE06": -14917.664}, "of_which_Kumagai_Oba_correction_eV": 2.354, "nearest_atoms": ["Hf -1.66 0.02 0.23", "W 1.66 -0.02 -0.23", "O 2.83 -0.89 -1.33", "O 2.97 0.75 0.80", "O 1.50 1.56 -1.25", "O 1.56 -1.66 0.91", "O 0.01 -0.81 -1.05", "O -3.38 0.97 0.81", "O 0.19 0.87 0.88", "O -1.71 -1.97 0.79", "O -1.63 1.78 -1.04", "O -1.59 0.06 2.50", "O -3.19 -0.88 -1.22", "O 3.18 2.83 -2.92"], "next_state_found": {"method": "HSE06", "higher_by_eV": {"HSE06": 0.1}, "net_spin_μB": 0, "structure": "One W lies on a 6-fold site of In, with 6 O at 1.88 to 2.00 Å. One Hf lies 0.50 Å from a 6-fold site of In, with 7 O at 2.05 to 2.75 Å. Those two atoms are 3.45 Å apart. Of the host's other atoms, these have drawn together: O–In from 3.38 to 2.48 Å."}}, {"method": "HSE06", "charge": 3, "stable_for_fermi_levels_eV": [1.87, 2.38], "net_spin_μB": 1, "structure": "One W lies on a 6-fold site of In, with 6 O at 1.91 to 2.05 Å. One Hf lies 0.43 Å from a 6-fold site of In, with 7 O at 2.07 to 2.51 Å. Those two atoms are 3.40 Å apart. Its largest moments, in μB, are 0.76 on W.", "energy_eV": {"HSE06": -14915.792}, "of_which_Kumagai_Oba_correction_eV": 1.424, "nearest_atoms": ["W 1.69 0.03 0.22", "Hf -1.69 -0.03 -0.22", "O 0.26 -0.79 -0.75", "O 3.12 0.87 1.18", "O 1.78 -1.68 1.27", "O 0.15 0.87 1.23", "O 3.17 -0.86 -0.87", "O 1.66 1.77 -0.86", "O -1.57 1.96 -0.77", "O -3.39 -1.02 -0.89", "O -1.62 -1.74 1.03", "O -3.16 0.85 1.07", "O -1.68 -0.08 -2.47"], "next_state_found": {"method": "HSE06", "higher_by_eV": {"HSE06": 0.03}, "net_spin_μB": 1, "structure": "One Hf lies 0.40 Å from a 6-fold site of In, with 7 O at 2.04 to 2.36 Å. One W lies on a 6-fold site of In, with 6 O at 1.91 to 2.05 Å. Those two atoms are 3.35 Å apart. Its largest moments, in μB, are 0.75 on W."}}, {"method": "HSE06", "charge": 2, "stable_for_fermi_levels_eV": [2.38, 2.98], "net_spin_μB": 2, "structure": "One Hf lies 0.38 Å from a 6-fold site of In, with 7 O at 2.09 to 2.30 Å. One W lies 0.36 Å from a 6-fold site of In, with 7 O at 2.07 to 2.22 Å. Those two atoms are 3.35 Å apart. Its largest moments, in μB, are 1.52 on W.", "energy_eV": {"HSE06": -14913.411}, "of_which_Kumagai_Oba_correction_eV": 0.696, "nearest_atoms": ["Hf 0.84 -1.40 0.37", "W -0.84 1.40 -0.37", "O -0.80 3.37 -1.00", "O -2.55 0.42 -1.06", "O 0.80 -3.40 0.99", "O 0.88 0.34 -0.91", "O -0.88 -0.31 0.87", "O -2.34 2.27 0.83", "O 2.58 -0.42 1.06", "O 2.39 -2.31 -0.89", "O 0.70 2.28 0.95", "O -0.86 1.37 -2.59", "O -0.73 -2.32 -1.01", "O 0.87 -1.37 2.67"], "next_state_found": {"method": "HSE06", "higher_by_eV": {"HSE06": 0.04}, "net_spin_μB": 2, "structure": "One Hf lies 0.39 Å from a 6-fold site of In, with 7 O at 2.06 to 2.31 Å. One W lies on a 6-fold site of In, with 6 O at 2.01 to 2.13 Å. Those two atoms are 3.32 Å apart. Its largest moments, in μB, are 1.51 on W."}}], "search": {"charges_tried": [0, 1, 2, 3, 4, 5], "r2SCAN_relaxations_in_the_small_cell": 390, "r2SCAN_relaxations_in_the_main_cell": 35, "HSE06_relaxations": 15}, "host_crystal": {"lattice": "relaxed in r²SCAN", "primitive_cell_Å": ["6.6339 0.0247 0.0277", "-1.6478 2.8541 0.0000", "1.6985 0.9806 8.6079"], "atoms_Å": ["Ga 1.6543 2.8578 0.0470", "In 1.6927 2.8800 5.5759", "Ga 0.0327 1.9216 2.4968", "O 1.6350 2.8467 2.2002", "O 0.0520 1.9327 0.3436", "O 6.6606 1.9428 4.4664", "O 5.0066 0.9878 6.7130", "Zn 1.6929 0.9774 8.5639", "In 5.0097 2.8923 5.5897", "Zn 3.3403 1.9285 2.5878", "O 5.0529 2.9173 2.3209", "O 3.2680 1.8868 0.2505", "O 3.3670 1.9440 4.5695", "O 1.6662 0.9620 6.5822"], "static_permittivity_in_r2SCAN_xx_yy_zz": [9.2, 9.1, 17.2], "supercells": {"small": {"atoms": 84, "nearest_image_Å": 9.9}, "main": {"atoms": 168, "nearest_image_Å": 13.2, "matrix": [[-2, -3, 1], [0, 3, -1], [-1, -3, -1]], "k_point": [0.147, 0.187, -0.292]}, "large": {"atoms": 336, "nearest_image_Å": 17.3}}}, "notes_on_the_results": {"notes_with_values_in_HSE06_unless_they_name_another_method": ["Hf_In–W_In(+4) fits a point charge poorly, so its correction may be off by 0.2 eV, by a rough estimate.", "W_In(+3) fits a point charge poorly, so its correction may be off by 0.2 eV, by a rough estimate."]}, "run_times": ["search of many r²SCAN relaxations, four at a time, in the small cell, 11 runs (84 atoms): 552 to 4,199 s each on 16 vCPUs (AMD EPYC).", "r²SCAN relaxation, in the main cell, 36 runs: 86 to 601 s each on 8 vCPUs (AMD EPYC).", "HSE06 band edges, in the primitive cell (14 atoms): 20 s on 32 vCPUs (AMD EPYC).", "r²SCAN band edges, in the primitive cell, 2 runs (14 atoms): 8 to 75 s each on 32 vCPUs (AMD EPYC).", "HSE06 relaxation, in the main cell, 16 runs: 7 to 26 s each on one H100.", "r²SCAN relaxation, in the large cell: 64 s on 32 vCPUs (AMD EPYC).", "r²SCAN relaxation, in the large cell, 3 runs: 9 to 14 s each on one H100.", "PBE0 relaxation, in the main cell, 4 runs: 7 to 13 s each on one H100.", "PBE0 band edges, in the primitive cell (14 atoms): 19 s on 32 vCPUs (AMD EPYC)."]}